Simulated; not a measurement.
{"formula": "V5Te8", "space_group": "C2/m", "property": "electric field gradients and quadrupole couplings", "method": {"name": "r²SCAN+rVV10", "program": "dft", "known_error": "In our tests on 74 crystals, none a known magnet or with a U, 83 quadrupole couplings lay typically 10% from the measured ones, but small ones can be far off, and in four salts with nearly degenerate d orbitals Fe's Mössbauer splittings were mostly 1.6 to 3 times too large."}, "notes": ["The gradients are for atoms at rest. Vzz is the tensor's principal value of largest size. A coupling is the size of eQVzz/h, for the isotope's tabulated quadrupole moment Q (Stone, IAEA, INDC(NDS)-0833, 2021). A site's number counts its element's sites in the structure's order.", "Spin–orbit coupling is left out, which can move the gradients at and beside Te. In our tests it moved some heavy elements' by next to nothing, and Bi's in Bi₂Se₃ by over half.", "The gradients are those of the magnetic state, whose order, uneven filling of the orbitals or slight distortion can give a site a gradient or an asymmetry that the structure's symmetry forbids. Where it makes a site's atoms differ, the largest is given. An NQR line leaves out the hyperfine field of that order, which would split it.", "The remaining notes are on the crystal's structure and ground state.", "r²SCAN+rVV10 can give a metal moments that are too large, or that the real one lacks, and can choose the wrong order.", "r²SCAN's large moments on V made several metals' volumes over 5% too large in our tests."], "caution": "Some of these results are doubtful; see the notes after them.", "structure": {"cell": {"a": 12.463, "b": 7.867, "c": 8.974, "beta": 132.85}, "sites": [["V", "2a", 0, 0, 0], ["V", "4h", 0, 0.2853, 0.5], ["V", "4i", 0.2846, 0, 0.0478], ["Te", "4i", 0.0138, 0, 0.3199], ["Te", "4i", 0.4281, 0, 0.6533], ["Te", "8j", 0.2074, 0.2518, 0.1662]], "relaxed_in": "r²SCAN+rVV10", "starting_structure": "a calculated one from the Materials Project"}, "values": {"sites": {"V1": {"Vzz_1e21_V_per_m2": 2.8, "asymmetry": 0.12, "Vzz_axis": "along a", "isotope": "51V", "quadrupole_coupling_size_MHz": 3.52, "highest_NQR_line_MHz": 0.752}, "V2": {"Vzz_1e21_V_per_m2": -1.62, "asymmetry": 0.68, "Vzz_axis": "at 55° to its shortest bond (to Te)", "isotope": "51V", "quadrupole_coupling_size_MHz": 2.03, "highest_NQR_line_MHz": 0.414}, "V3": {"Vzz_1e21_V_per_m2": 2.25, "asymmetry": 0.2, "Vzz_axis": "at 40° to its shortest bond (to Te)", "isotope": "51V", "quadrupole_coupling_size_MHz": 2.83, "highest_NQR_line_MHz": 0.605}, "Te1": {"Vzz_1e21_V_per_m2": -5.08, "asymmetry": 0.52}, "Te2": {"Vzz_1e21_V_per_m2": -10.4, "asymmetry": 0.36}, "Te3": {"Vzz_1e21_V_per_m2": -6.98, "asymmetry": 0.75}}}, "ground_state": {"method": "r²SCAN+rVV10", "program": "dft", "energy_above_hull_meV_per_atom": 17, "magnetic_order": "ferromagnetic"}, "notes_on_the_results": {"notes": ["By Löwdin's projections, V1's d orbitals hold 3.84 electrons, and dxy + dx²−y² − (dxz + dyz)/2 − dz² is +0.20, with z along the axis of Vzz; V2's d orbitals hold 3.85 electrons, and dxy + dx²−y² − (dxz + dyz)/2 − dz² is −0.08, with z along the axis of Vzz; V3's d orbitals hold 3.86 electrons, and dxy + dx²−y² − (dxz + dyz)/2 − dz² is +0.13, with z along the axis of Vzz. These counts move charge from anions to cations, so they compare only between sites with like neighbours, and to about 0.03 electron. A positive imbalance makes Vzz more positive, but uneven p orbitals, which aren't counted, often outweigh it.", "At Te1, Te2 and Te3, a coarser mesh of k-points may change the gradient by up to a quarter, or by 0.04 × 10²¹ V/m² where it is small.", "The remaining notes are on the crystal's structure and ground state.", "Learned potentials relaxed some other structures of this formula and put them higher, and DFT didn't calculate them, so one may still be lower."]}, "run_times": {"this_property": ["r²SCAN+rVV10 single point with electric field gradients, 2 runs (13 atoms, spin-polarised): 53 s (294 k-points) and 79 s (576 k-points) on 16 vCPUs (AMD EPYC).", "r²SCAN+rVV10 single point (13 atoms, 288 k-points, spin-polarised): 82 s on 16 vCPUs (AMD EPYC).", "Together these used 57 vCPU-minutes."]}}